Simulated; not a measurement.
{"formula": "BiZnO3", "space_group": "R3", "property": "point defect", "of": {"defect": "F on O's site", "site": ["O", "9b", 0.0292, 0.6181, 0.0458]}, "method": {"name": "r²SCAN supercell at one k-point, searched from several starting structures in PBEsol, corrected for its size, and set against HSE06's band edges", "program": "VASP 6.6.1, with our DFT code for the band edges and the permittivity, and pydefect 0.10.1 for the correction"}, "notes": ["Charges from +1 to −1 were calculated, in a supercell of 60 atoms whose images lie 9.7 Å apart. There, at one mean-value k-point, away from Γ, VASP relaxed twelve defect structures with PBEsol, and then, with r²SCAN, the best at each charge that the defect held. A relaxation stops, often at its first step in the second functional, once it is predicted to gain under 4 meV more in the first or 8 meV in the second, and that gain is counted. One that runs out of steps may have up to 50 meV left. The size correction (after Kumagai and Oba) uses a static permittivity of 24 to 29 by axis. Of two sites it is on the one that is lowest at a charge of +1, by 0.46 eV in PBEsol. Its other charges were started only there, and on another site its levels may differ.", "Only the nearest neighbours are listed, so longer bonds may be left out.", "The remaining notes are on the crystal's structure and ground state.", "The gap of an oxide of Zn, Cd, In or tetravalent Sn in r²SCAN is often half the real one."], "caution": "Some of these results are doubtful; see the notes after them.", "structure": {"cell": {"a": 5.568, "c": 14.167}, "sites": [["Bi", "3a", 0, 0, 0], ["Bi", "3a", 0, 0, 0.2759], ["Zn", "3a", 0, 0, 0.4895], ["Zn", "3a", 0, 0, 0.771], ["O", "9b", 0.0138, 0.3126, 0.8756], ["O", "9b", 0.0292, 0.6181, 0.0458]], "relaxed_in": "r²SCAN", "starting_structure": "a calculated one from the Alexandria database"}, "values": {"host_band_gap_eV": 1.47, "stable_charges": [1, -1], "further_charges_may_be_stable": true, "transition_levels": [{"charges": "+1/-1", "above_valence_band_eV": 0.93, "below_conduction_band_eV": 0.54}], "formation_energy_with_fermi_level_at_valence_band_top_eV": {"+1": -0.47, "-1": 1.4}, "formation_energy_with_fermi_level_in_mid_gap_eV": 0.27, "growth_for_these_energies": {"chemical_potentials_from_elements_at_0_K_eV": {"F": -2.57, "O": -0.04}, "in_equilibrium_with": ["the phases into which the crystal would decompose, in its place", "solid BiO₂ from the Materials Project", "solid Bi₄O₇ from the Materials Project", "solid BiOF from the Materials Project"]}}, "ground_state": {"method": "r²SCAN", "program": "our DFT code", "energy_above_hull_meV_per_atom": 116, "magnetic_order": "none"}, "notes_on_the_results": {"notes": ["Aligned by the mean electrostatic potential, HSE06's valence-band top lies 0.55 eV below r²SCAN's, and its conduction-band bottom 0.13 eV above r²SCAN's, whose gap is 0.79 eV with the supercell's settings. These values leave out spin–orbit coupling, which hardly changes the ground state's gap. Unless it is said below, a deep level stays put while those edges move, so its depth changes by that edge's shift.", "The level (+1/−1) is where those two charges cross, but the charge 0 may be stable between them, since not every starting structure settled in the search for a distortion that traps its electron. The charge of −1 may not be stable at all, since the state at a charge of 0 may lie lower.", "At a charge of +1, it has 2 Zn at 2.07 to 2.49 Å and 2 Bi at 2.31 to 2.49 Å, where O had 2 Zn at 2.02 to 2.22 Å and 2 Bi at 2.15 to 2.31 Å, and lies 0.3 Å off the site. At a charge of −1, it has 2 Zn at 2.03 to 2.45 Å and 2 Bi at 2.46 to 2.49 Å, where O had 2 Zn at 2.02 to 2.22 Å and 2 Bi at 2.15 to 2.31 Å, and lies 0.4 Å off the site.", "By these energies the crystal can't form from O₂ at 1000 K and 1 bar (−1.10 eV for O), so, of the growths that its competing phases allow, the one that needs the least of that gas is taken, whether or not it is the best. These energies put the crystal 116 meV per atom above its competing phases of other formulas, so it is taken as level with them, which narrows the chemical potentials' range or fixes them.", "Not every starting structure settled in the search for a distortion that traps an electron at a charge of +1, so a lower state at a charge of 0 may have been missed.", "These further numbers aren't settled. A state at a charge of 0 isn't counted, since a carrier might trap itself more deeply. If it is counted, then by r²SCAN's own states, at +1, 0 and −1, the metastable (+1/0) lies 0.49 eV below the conduction-band bottom.", "With the Fermi level less than 0.47 eV above the valence-band top, or less than 0.07 eV below the conduction-band bottom, its energy is below zero, so it would form until it had pushed the Fermi level back. No growth is in equilibrium with so unstable a crystal. Its own atoms' chemical potentials are on average 0.12 eV higher than those that are used, and one element's may be many times that, which would shift the formation energies, but not the levels.", "The remaining notes are on the crystal's structure and ground state.", "Another structure of this formula, one from the Materials Project in space group P2_1/c, lies 21 meV per atom below the crystal."], "on_the_method": {"known_error": "Twenty donors' levels were 0.15 eV from measured ones on average, but the seven deeper than 0.1 eV were 0.4 off and the worst 1.4; formation energies were 0.5 eV off for Schottky and Frenkel pairs, nearly all in halides, and a like calculation of neutral oxygen vacancies was 0.8 eV off."}}, "run_times": {"this_property": ["Our DFT code, r²SCAN single point (10 atoms, 4×4×4 k-mesh): 6 s on 4 vCPUs (Intel Xeon 6975P-C).", "Our DFT code, HSE06 single point with band energies (10 atoms, 5×5×5 k-mesh, bands at 2 k-points): 54 s on 16 vCPUs (AMD EPYC).", "Our DFT code, r²SCAN single point with band energies (10 atoms, 196 k-points, bands at 4 k-points): 9 s on 4 vCPUs (AMD EPYC).", "Our DFT code, r²SCAN DFPT Γ-point phonons, permittivity and Born charges with their ground state (10 atoms, 6×6×6 k-mesh, further k-points of its own for the field's response): 31 s on 16 vCPUs (AMD EPYC).", "pydefect, finite-size charge corrections, 11 runs: 2 s each on 4 vCPUs, summing to 22 s.", "Its runs, timed or not, include those on the perfect crystal, and any on an element, but not those behind its hull of competing phases."]}}